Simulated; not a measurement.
{"formula": "Sc8RuAg2", "space_group": "C2/m", "property": "relaxed structure and formation energy", "method": {"name": "r²SCAN", "program": "dft", "known_error": "On alloys and other crystals with few anions or none in our tests, it missed measured formation enthalpies by 0.05 eV per atom and volumes by 1.5% on average. Its competing phases and elements may have used any of our builds. Put on one zero, their energies agreed within 0.13 meV per atom in nine of ten, but about one magnetic run in fifty ended in another state."}, "notes": ["A learned potential took the relaxation's first steps, and DFT finished it. No distortion of lower symmetry was looked for, except any that an order of spins or orbitals brings, so the crystal may be unstable against one.", "The hull is built from a list of measured and predicted phases of these elements, in the same method. Most of those were relaxed by a learned potential and then loosely by DFT, which in a few left the potential's cell as it was.", "In our tests the cohesive energies of 22 transition metals missed by 0.4 eV per atom on average, and a compound carries its elements' errors in proportion.", "The states at the Fermi level are averaged over about 0.1 eV.", "A label such as Sc1 counts that element's sites, in the structure's order.", "The formation energy is relative to hcp Sc (ferromagnetic in r²SCAN, unlike the real metal; the moments lower that metal by about 40 meV per Sc atom), hcp Ru and fcc Ag.", "Our list of phases has no other structure of this formula, so none was compared."], "values": {"formation_energy_eV_per_atom": -0.253, "energy_above_hull_meV_per_atom": 23, "cohesive_energy_eV_per_atom": 4.28, "band_gap_eV": 0.0, "states_at_fermi_level_per_eV_per_atom": 0.36, "unenhanced_sommerfeld_coefficient_mJ_per_K2_per_mol_of_atoms": 0.85, "density_g_per_cm3": 4.76, "volume_Å3_per_atom": 21.46, "magnetic_order": "none", "dimensions_of_bonding": 3, "is_polar": false, "nearest_neighbours_Å": {"Sc–Ru": 2.66, "Sc–Ag": 2.71}, "neighbours": {"Sc1": "1 Ru at 2.66 Å, 2 Ag at 3.04 Å and 8 Sc at 3.15 to 3.52 Å", "Sc2": "1 Ru at 2.66 Å, 3 Ag (1 at 2.72 and 2 at 3.05 Å) and 9 Sc at 3.15 to 3.66 Å", "Sc3": "3 Ag (1 at 2.71 and 2 at 3.14 Å) and 10 Sc at 3.15 to 3.67 Å", "Sc4": "1 Ag at 2.76 Å, 2 Ru at 2.88 Å and 8 Sc at 3.03 to 3.58 Å", "Ru": "8 Sc (4 at 2.66 and 4 at 2.88 Å) [cube]", "Ag": "9 Sc at 2.71 to 3.14 Å"}, "lowest_mixture_of_other_formulas": [{"formula": "Sc10RuAg3", "space_group": "P6_3/mmc", "share_of_atoms": 0.849, "formation_energy_eV_per_atom": -0.271, "structure_is_by_analogy": true}, {"formula": "Sc11Ru4", "space_group": "Fm-3m", "share_of_atoms": 0.114, "formation_energy_eV_per_atom": -0.411, "structure_is_from": "the Materials Project"}, {"formula": "Sc", "share_of_atoms": 0.038}], "energy_above_that_mixture_meV_per_atom": 23}, "structure": {"cell": {"a": 15.951, "b": 4.894, "c": 6.43, "beta": 109.82}, "sites": [["Sc", "4i", 0.0951, 0, 0.4299], ["Sc", "4i", 0.1605, 0, 0.9597], ["Sc", "4i", 0.307, 0, 0.7136], ["Sc", "4i", 0.4741, 0, 0.2062], ["Ru", "2a", 0, 0, 0], ["Ag", "4i", 0.3183, 0, 0.3023]], "relaxed_in": "r²SCAN", "before_relaxation": {"source": "a calculated one from the Alexandria database", "space_group": "C2/m", "cell": {"a": 15.972, "b": 4.887, "c": 6.461, "beta": 109.68}, "sites": [["Sc", "4i", 0.0949, 0, 0.4304], ["Sc", "4i", 0.16, 0, 0.9579], ["Sc", "4i", 0.3074, 0, 0.716], ["Sc", "4i", 0.4749, 0, 0.2073], ["Ru", "2a", 0, 0, 0], ["Ag", "4i", 0.3177, 0, 0.3027]]}}, "notes_on_the_results": {"notes": ["The relaxed crystal is itself among the listed phases, one from Alexandria.", "No lower state came from starting with parallel or opposed spins."]}, "run_times": {"relaxation_and_ground_state": ["The learned potential PET-MAD, first guess at the structure, which DFT may not use (11 atoms): 10 s on 4 vCPUs (Intel Xeon).", "r²SCAN single point, 4 runs (11 atoms): from 8 s (196 k-points, light settings) to 24 s (48 k-points, spin-polarised) on 4 vCPUs (AMD EPYC), summing to 55 s.", "r²SCAN single point, 9 runs: from 9 s (11 atoms, 144 k-points, spin-polarised, light settings) to 68 s (22 atoms, 96 k-points, spin-polarised, light settings) on 16 vCPUs (AMD EPYC), summing to 4.0 min.", "r²SCAN relaxation (11 atoms, 200 k-points, 5 steps): 19 s on 16 vCPUs (AMD EPYC).", "r²SCAN single point with band energies (11 atoms, 200 k-points, bands at 282 k-points): 19 s on 16 vCPUs (AMD EPYC).", "Together these used 79 vCPU-minutes."]}}